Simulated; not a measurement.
{"formula": "C12H12ClFN2O3", "space_group": "P-1", "property": "effective masses", "method": {"name": "r²SCAN+rVV10 without spin–orbit coupling or phonons, as the bare bands' conductivity masses, averaged over each edge's carriers at 300 K", "program": "The DFT code and BoltzTraP2 26.3.1"}, "notes": ["A carrier's mass is the harmonic mean over directions.", "The distance to the next band is the least at one k-point, among the states within 0.1 eV of the edge.", "Values are capped at 50 mₑ. A heavier mass is only rough, and the interpolation's noise can make it far too light.", "Coordinates of k are in the reciprocal axes of the conventional cell.", "The remaining notes are on the crystal's structure and ground state.", "In a crystal of molecules, the gap in r²SCAN+rVV10 was typically 35 to 45% narrower than by G₀W₀ in our tests."], "structure": {"cell": {"a": 4.221, "b": 8.924, "c": 16.353, "alpha": 96.91, "beta": 91.2, "gamma": 98.24}, "sites": [["C", "2i", 0.002, 0.2201, 0.2327], ["C", "2i", 0.0984, 0.6718, 0.453], ["C", "2i", 0.1148, 0.7817, 0.8478], ["C", "2i", 0.1346, 0.8918, 0.721], ["C", "2i", 0.2051, 0.3759, 0.8034], ["C", "2i", 0.2402, 0.4603, 0.6571], ["C", "2i", 0.3241, 0.8195, 0.469], ["C", "2i", 0.363, 0.8931, 0.8799], ["C", "2i", 0.3569, 0.4703, 0.7432], ["C", "2i", 0.3719, 0.4043, 0.8887], ["C", "2i", 0.3831, 1.0032, 0.752], ["C", "2i", 0.4981, 1.0034, 0.8323], ["H", "2i", 0.0062, 0.6953, 0.8838], ["H", "2i", 0.1058, 0.3304, 0.507], ["H", "2i", 0.1994, 0.9165, 0.4621], ["H", "2i", 0.2161, 0.5731, 0.4605], ["H", "2i", 0.3369, 0.327, 0.3278], ["H", "2i", 0.304, 0.9107, 0.1435], ["H", "2i", 0.4243, 0.8325, 0.5319], ["H", "2i", 0.3976, 0.524, 0.9143], ["H", "2i", 0.3907, 0.6301, 0.1149], ["H", "2i", 0.455, 0.8926, 0.9423], ["H", "2i", 0.5204, 0.8217, 0.4265], ["H", "2i", 0.4849, 0.0884, 0.7142], ["O", "2i", 0.0196, 0.3414, 0.6322], ["O", "2i", 0.0377, 0.7156, 0.2116], ["O", "2i", 0.3446, 0.5547, 0.6114], ["N", "2i", 0.2533, 0.3281, 0.2685], ["N", "2i", 0.3998, 0.4275, 0.2256], ["Cl", "2i", 0.155, 0.2958, 0.9596], ["F", "2i", 0.0117, 0.8897, 0.6437]], "relaxed_in": "r²SCAN+rVV10", "starting_structure": "a measured one from the Crystallography Open Database"}, "values": {"electron_mass_mₑ": 9.9, "electron_masses_by_direction_mₑ": {"at 18° from [110]": 4.1, "at 22° from [1−10]": 20, "at 3° from the normal to the ab plane": "over 50"}, "electron_density_of_states_mass_mₑ": 9.3, "effective_density_of_conduction_states_at_300_K_per_cm3": 7.1e+20, "conduction_bottom_at": "zone-boundary point k = (0, 0.5, −0.5)", "distance_to_the_next_conduction_band_eV": 0.0, "hole_mass_mₑ": 3.4, "hole_masses_by_direction_mₑ": {"at 2° from the normal to the bc plane": 1.3, "along b": 11, "normal to the ab plane": "over 50"}, "hole_density_of_states_mass_mₑ": 5.4, "effective_density_of_valence_states_at_300_K_per_cm3": 3.1e+20, "valence_top_at": "zone-boundary point k = (0.5, −0.5, 0)", "distance_to_the_next_valence_band_eV": 0.0}, "ground_state": {"method": "r²SCAN+rVV10", "program": "dft", "energy_above_hull_meV_per_atom": 325, "magnetic_order": "none"}, "notes_on_the_results": {"notes": ["Electrons, whose edge lies at the zone-boundary point k = (0, 0.5, −0.5): 4.14 mₑ at 18° from [110], 19.9 at 22° from [1−10] and 91 at 3° from the normal to the ab plane, with a harmonic mean of 9.91. Their density-of-states mass, with all bands and valleys, is 9.27 mₑ. At the edge's own wavevector, the next band lies 0.02 eV higher. Among the states within 0.1 eV of the edge, that vertical distance falls to zero.", "Holes, whose edge lies at the zone-boundary point k = (0.5, −0.5, 0): 1.26 mₑ at 2° from the normal to the bc plane, 11.2 along b and 220 normal to the ab plane, with a harmonic mean of 3.37. Their density-of-states mass, with all bands and valleys, is 5.37 mₑ. At the edge's own wavevector, the next band lies 0.01 eV lower. Among the states within 0.1 eV of the edge, that vertical distance falls to zero.", "The remaining notes are on the crystal's structure and ground state.", "Its volume ends 9% smaller than in the measured structure from which it began. The calculation leaves out thermal and zero-point expansion."], "on_the_method": {"known_error": "We have no test on crystals of molecules or on bands as narrow as its electrons' and holes', whose masses depend strongly on the functional, and whose real carriers often hop as small polarons."}}, "run_times": {"this_property": ["r²SCAN+rVV10 single point with band energies, 6 runs (62 atoms, 16 k-points): from 5 s (bands at 1 k-point) to 64 s (bands at 320 k-points) on 16 vCPUs, summing to 3.3 min.", "BoltzTraP2, band interpolation and Boltzmann transport (62 atoms, 4 bands, 379 irreducible k-points): 3 s on 4 vCPUs (AMD EPYC).", "Together these used 54 vCPU-minutes."]}}